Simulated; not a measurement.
{"formula": "CaPdF6", "space_group": "P-31c", "property": "Bader charges", "method": {"name": "r²SCAN, with Bader's analysis of the density", "program": "our DFT code", "known_error": "In our tests on over 100 crystals, our DFT code's and VASP's mean charges of an element differed by 0.01 e in the median, and by about 0.3 e at most, in perchlorates, where our DFT code's match a calculation with all the electrons."}, "notes": ["A Bader charge is not an oxidation state: in a salt it's usually smaller, and in an alloy it also counts how the atoms share the space.", "Our own script averages the atoms' charges, and gives any maximum of the density on a bond between two like atoms of a non-metal or metalloid to those atoms.", "The remaining notes are on the crystal's structure and ground state.", "In our tests on compounds of Rh, Ir, Pd, Pt or Au with oxygen or a halogen, the gap in r²SCAN was typically 30 to 50% narrower than HSE06's, which may itself be too wide."], "structure": {"cell": {"a": 5.138, "c": 9.857}, "sites": [["Ca", "2c", "1/3", "2/3", 0.25], ["Pd", "2b", 0, 0, 0], ["F", "12i", 0.0085, 0.3055, 0.6139]], "relaxed_in": "r²SCAN", "starting_structure": "a calculated one from the Alexandria database"}, "values": {"mean_charges_e": {"Ca": 1.73, "Pd": 1.94, "F": -0.61}, "mean_basin_volumes_Å3": {"Ca": 12.1, "Pd": 10.2, "F": 15.0}}, "ground_state": {"method": "r²SCAN", "program": "our DFT code", "energy_above_hull_meV_per_atom": 0, "magnetic_order": "none"}, "run_times": {"this_property": ["Our DFT code, r²SCAN single point with Bader charges (16 atoms, 256 k-points): 16 s on 4 vCPUs (AMD EPYC)."]}}